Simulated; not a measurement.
{"formula": "CsRbCdCl4", "space_group": "I4mm", "property": "refractive index and optical absorption", "method": {"name": "r²SCAN+rVV10 by independent particles, moved to HSE06's gap, without excitons, local fields, phonons or spin–orbit coupling", "program": "dft", "known_error": "In our tests on 54 crystals with direct gaps over 1.2 eV, it missed the refractive index measured below the gap by 3% on average, while Abbe numbers were about a quarter too high, and absorption near the edge was often only half the measured."}, "notes": ["The onsets rest on HSE06's gap, which is too narrow in such halides, and leave out excitons, which lower a real edge and so take back part of that error. In our tests on five, that gap lay from 1.5 eV under the measured edge of absorption to 0.3 above it.", "The remaining notes are on the crystal's structure and ground state.", "The gap of a halide in r²SCAN+rVV10 is typically 25 to 35% too narrow, by our tests."], "structure": {"cell": {"a": 5.2, "c": 16.507}, "sites": [["Cs", "2a", 0, 0, 0], ["Rb", "2a", 0, 0, 0.2811], ["Cd", "2a", 0, 0, 0.6405], ["Cl", "2a", 0, 0, 0.4825], ["Cl", "2a", 0, 0, 0.798], ["Cl", "4b", 0, 0.5, 0.1452]], "relaxed_in": "r²SCAN+rVV10", "starting_structure": "a calculated one from the Alexandria database"}, "values": {"refractive_index_at_long_wavelengths": 1.68, "electronic_permittivity": 2.82, "refractive_index_at_589_nm": 1.7, "refractive_index_at_589_nm_by_polarisation": {"across c": 1.7, "along c": 1.71}, "birefringence_at_long_wavelengths": 0.006, "birefringence_at_589_nm": 0.007, "abbe_number": 39, "onset_of_direct_absorption_at_1_per_μm_eV": 5.1, "onset_above_band_gap_eV": 0.54, "onset_of_direct_absorption_at_10_per_μm_eV": 5.6, "direct_absorption_at_589_nm_per_μm": 0, "efficiency_of_an_ideal_solar_cell_0.5_μm_thick_by_direct_absorption_percent": 0.0}, "ground_state": {"method": "r²SCAN+rVV10", "program": "dft", "energy_above_hull_meV_per_atom": 14, "magnetic_order": "none"}, "notes_on_the_results": {"notes": ["Every transition is moved up by 0.79 eV, which makes the least direct gap 5.05 eV, as in HSE06. The band gap in HSE06 is 4.56 eV, and without phonons nothing is absorbed between the two.", "The transition across r²SCAN+rVV10's least direct gap, at Γ, is allowed: its Kane energy 2|p|²/m is 1.59 eV, as a mean over polarisations (2.4 across c and 0.00 along c). That is summed over the 2 transitions within about 0.03 eV of the lowest. Another strong transition lies only 0.12 eV higher, and isn't counted.", "The polarisations' onsets lie close together: their spread, from where one reaches 1 per μm to where all do, is 0.08 eV.", "Up to 12 eV, the mean ε₂, smoothed by 0.1 eV, has peaks of 1.0 at 5.9 eV, 2.9 at 7.9 eV, 3.3 at 9.3 eV and 3.4 at 10.4 eV."]}, "run_times": {"this_property": ["HSE06 single point with band energies (7 atoms, 32 k-points, bands at 3 k-points): 8 s on 16 vCPUs (AMD EPYC).", "r²SCAN+rVV10 single point with independent-particle optics (7 atoms, 72 k-points, 73 bands, k·p interpolation between the k-points): 14 s on 4 vCPUs (AMD EPYC).", "r²SCAN+rVV10 single point with independent-particle optics (7 atoms, 72 k-points, 1 k-point for the optics, 19 empty bands): 12 s on 4 vCPUs (AMD EPYC).", "Together these used 3.9 vCPU-minutes."]}}